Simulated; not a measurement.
{"formula": "HfZr2Ni2AuZn3", "space_group": "Amm2", "property": "plasma frequency and Fermi velocity", "method": {"name": "r²SCAN", "program": "The DFT code and BoltzTraP2 26.3.1", "known_error": "In our tests on 28 metals, its plasma frequencies missed the measured ones by 13% in the median and were mostly too high, most of all in the magnets Fe and FeSn, at 1.7 and 2.6 times the measured."}, "notes": ["BoltzTraP2 interpolated the bands from 240 irreducible k-points. The sums over the Fermi surface are at 300 K, without spin–orbit coupling. The plasma frequency is Drude's, unscreened. All electrons are taken to have one mean free path λ, which isn't calculated. Correlations that make electrons heavier are left out."], "structure": {"cell": {"a": 3.425, "b": 12.126, "c": 7.028}, "sites": [["Hf", "2a", 0, 0, 0], ["Zr", "4d", 0, 0.2048, 0.3867], ["Ni", "4e", 0.5, 0.1656, 0.0902], ["Au", "2a", 0, 0, 0.5921], ["Zn", "2b", 0.5, 0, 0.3121], ["Zn", "4e", 0.5, 0.1388, 0.7308]], "relaxed_in": "r²SCAN", "starting_structure": "a calculated one from the Open Quantum Materials Database"}, "values": {"plasma_frequency_eV": 3.49, "rms_fermi_velocity_1e5_m_per_s": 3.69, "resistivity_times_mean_free_path_1e-16_ohm_m2": 15.8, "lowest_plasma_frequency_eV": 2.32, "highest_plasma_frequency_eV": 4.99, "resistivity_times_mean_free_path_along_best_axis_1e-16_ohm_m2": 8.41, "resistivity_times_mean_free_path_along_worst_axis_1e-16_ohm_m2": 31.2}, "ground_state": {"method": "r²SCAN", "program": "dft", "energy_above_hull_meV_per_atom": 5, "magnetic_order": "none"}, "notes_on_the_results": {"notes": ["The plasma frequency is 4.99 eV along a, 2.50 along c and 2.32 along b, with a root mean square of 3.49. On their own k-mesh, these sums have 0.56 states per eV and atom at the Fermi level.", "The resistivity times λ is 8.41 × 10⁻¹⁶ Ω m² along a, 25.7 along c and 31.2 along b, with a harmonic mean of 15.8."]}, "run_times": {"this_property": ["r²SCAN single point with band energies (9 atoms, 288 k-points, bands at 96 k-points): 32 s on 4 vCPUs (AMD EPYC).", "r²SCAN single point with band energies, 2 runs (9 atoms, 288 k-points): 21 s (bands at 240 k-points) and 28 s (bands at 320 k-points) on 16 vCPUs (AMD EPYC).", "BoltzTraP2, band interpolation and Boltzmann transport, 2 runs (9 atoms, 6 bands): 3 s (96 irreducible k-points) and 3 s (240 irreducible k-points) on 4 vCPUs (AMD EPYC).", "Together these used 16 vCPU-minutes."]}}